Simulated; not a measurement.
{"formula": "FeNi3", "space_group": "Pm-3m", "property": "dilute substitutional solute", "of": {"solute": "La"}, "method": {"name": "r²SCAN supercell, relaxed in a fixed cell and corrected for its strain", "program": "dft", "known_error": "In pure non-magnetic metals, plain r²SCAN missed 22 measured heats of solution by 0.13 eV on average and up to 0.5, 32 changes of volume by 0.6 Å³ and up to 3.8, with transition metals' the worst, and 18 bindings with a vacancy by 0.07 eV and up to 0.2, and all three heats at saturation were 0.3 to 0.7 eV too high; no compound was checked; no magnet was checked in this functional."}, "notes": ["One atom of La took the place of one of Fe or Ni in a ferromagnetic supercell of 64 atoms that repeats every 9.9 Å, and the atoms were relaxed in the fixed cell. Each of two unlike sites was calculated.", "No site between the atoms was calculated. Each relaxation kept its starting symmetry, so a lower form with less would have been missed. Zero-point motion and the entropy of vibrations are left out.", "The remaining notes are on the crystal's structure and ground state.", "r²SCAN can give a metal moments that are too large, or that the real one lacks, and can choose the wrong order."], "caution": "Some of these results are doubtful; see the notes after them.", "values": {"replaces": "Fe", "heat_of_solution_from_its_element_eV": 1.72, "chemical_potential_of_the_replaced_atom_for_that_heat_from_its_element_eV": -0.51, "heat_of_solution_at_saturation_eV": 2.8, "change_of_volume_Å3_per_solute_atom": 16.1}, "structure": {"cell": {"a": 3.514}, "sites": [["Fe", "1a", 0, 0, 0], ["Ni", "3c", 0, 0.5, 0.5]], "relaxed_in": "r²SCAN", "starting_structure": "a measured one from the Crystallography Open Database"}, "ground_state": {"method": "r²SCAN", "program": "dft", "energy_above_hull_meV_per_atom": 0, "magnetic_order": "ferromagnetic"}, "notes_on_the_results": {"notes": ["Its heat of solution on Fe is 1.72 eV, counted from double hcp La (space group P6_3/mmc). That is for the growth of the host that favours the solute most, with a chemical potential, counted from the element at 0 K, of −0.51 eV for Fe, in equilibrium with solid FeNi₈ from Alexandria. It would be 3.57 eV on Ni, in the growth that favours each. At saturation the heat on Fe is 2.80 eV, with chemical potentials, counted from the elements at 0 K, of −0.63 eV for La and −0.05 eV for Fe, in equilibrium with solid FeNi from the Materials Project and solid LaNi₅ from the Materials Project. The higher that is, the less dissolves.", "Relaxing moves the nearest atoms: 12 Ni by 0.13 Å outwards on average. By the cell's stress and the host's bulk modulus, each atom of La would swell the crystal by 16.1 Å³, or 148% of a mean atom's volume. For the fixed cell's strain, 0.16 eV has been taken off its energy there. For so large a misfit, larger cells changed the heats by up to 0.2 eV in our tests. The La has next to no moment. It changes the crystal's net moment by −5.03 μB."]}, "run_times": {"this_property": ["Choice of a supercell: 2 s on 16 vCPUs (Intel Xeon).", "r²SCAN single point, 3 runs (4 atoms, 3,456 k-points, spin-polarised): 9 to 12 s each on 4 vCPUs (AMD EPYC), summing to 31 s.", "r²SCAN single point, 2 runs (64 atoms, 6×6×6 k-mesh, spin-polarised): 2.0 to 2.8 min each on 16 vCPUs (AMD EPYC).", "r²SCAN relaxation in a fixed cell, 4 runs (64 atoms, 3×3×3 k-mesh, spin-polarised): from 43 s (4 steps) to 74 s (6 steps) on 16 vCPUs (AMD EPYC), summing to 3.9 min.", "Together these used 2.4 vCPU-hours.", "Its runs, timed or not, include those on the perfect crystal, but not any shared ones behind its elements' energies and its competing phases."]}}